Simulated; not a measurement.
{"formula": "Sr2CrPt4Ga3", "space_group": "P-4m2", "property": "electric field gradients and quadrupole couplings", "method": {"name": "r²SCAN", "program": "dft", "known_error": "These runs use the DFT code's usual PAW data, as the ground state did."}, "notes": ["The gradients are for atoms at rest. Vzz is the tensor's principal value of largest size. A coupling is the size of eQVzz/h, for the isotope's tabulated quadrupole moment Q (Stone, IAEA, INDC(NDS)-0833, 2021). A site's number counts its element's sites in the structure's order.", "Spin–orbit coupling is left out, which can move the gradients at and beside Pt. In our tests it moved some heavy elements' by next to nothing, and Bi's in Bi₂Se₃ by over half.", "The gradients are those of the magnetic state, whose order, uneven filling of the orbitals or slight distortion can give a site a gradient or an asymmetry that the structure's symmetry forbids. Where it makes a site's atoms differ, the largest is given. An NQR line leaves out the hyperfine field of that order, which would split it.", "The remaining notes are on the crystal's structure and ground state.", "r²SCAN puts the magnetic metals Cr, Fe and Co too low in energy beside many of their compounds, so one that has been made can seem unstable, most of all where that element is among its competing phases.", "r²SCAN can give a metal moments that are too large, or that the real one lacks, and can choose the wrong order."], "caution": "Some of these results are doubtful; see the notes after them.", "values": {"sites": {"Sr": {"Vzz_1e21_V_per_m2": 2.13, "asymmetry": 0.5, "isotope": "87Sr", "quadrupole_coupling_size_MHz": 15.7, "highest_NQR_line_MHz": 2.56}, "Cr": {"Vzz_1e21_V_per_m2": 0.22, "asymmetry": 0.0, "isotope": "53Cr", "quadrupole_coupling_size_MHz": 0.815, "highest_NQR_line_MHz": 0.407}, "Pt1": {"Vzz_1e21_V_per_m2": 6.71, "asymmetry": 0.0, "Vzz_axis": "along c"}, "Pt2": {"Vzz_1e21_V_per_m2": 6.03, "asymmetry": 0.0, "Vzz_axis": "along c"}, "Pt3": {"Vzz_1e21_V_per_m2": -17.3, "asymmetry": 0.72, "Vzz_axis": "along c (towards a neighbouring Ga)"}, "Ga1": {"Vzz_1e21_V_per_m2": -1.17, "asymmetry": 0.0, "isotope": "69Ga", "quadrupole_coupling_size_MHz": 4.82, "highest_NQR_line_MHz": 2.41}, "Ga2": {"Vzz_1e21_V_per_m2": -5.3, "asymmetry": 0.04, "isotope": "69Ga", "quadrupole_coupling_size_MHz": 21.9, "highest_NQR_line_MHz": 11.0}}}, "structure": {"cell": {"a": 4.238, "c": 10.896}, "sites": [["Sr", "2g", 0, 0.5, 0.2509], ["Cr", "1a", 0, 0, 0], ["Pt", "1c", 0.5, 0.5, 0.5], ["Pt", "1d", 0, 0, 0.5], ["Pt", "2g", 0, 0.5, 0.8621], ["Ga", "1b", 0.5, 0.5, 0], ["Ga", "2g", 0, 0.5, 0.6295]], "relaxed_in": "r²SCAN", "starting_structure": "a calculated one from the Alexandria database"}, "ground_state": {"method": "r²SCAN", "program": "dft", "energy_above_hull_meV_per_atom": 26, "magnetic_order": "antiferromagnetic"}, "notes_on_the_results": {"notes": ["By Löwdin's projections in the DFT code, Pt1's d orbitals hold 9.00 electrons, and dxy + dx²−y² − (dxz + dyz)/2 − dz² is −0.09, with z along the axis of Vzz; Pt2's d orbitals hold 9.00 electrons, and dxy + dx²−y² − (dxz + dyz)/2 − dz² is −0.10, with z along the axis of Vzz; Pt3's d orbitals hold 9.06 electrons, and dxy + dx²−y² − (dxz + dyz)/2 − dz² is +0.09, with z along the axis of Vzz. These counts move charge from anions to cations, so they compare only between sites with like neighbours, and to about 0.03 electron. A positive imbalance makes Vzz more positive, but uneven p orbitals, which aren't counted, often outweigh it.", "The gradient at Pt1, Pt2 and Pt3 is what is left of large parts that cancel.", "At Sr, Cr, Ga1 and Ga2, a coarser mesh of k-points may change the gradient by up to a quarter, or by 0.04 × 10²¹ V/m² where it is small.", "We haven't compared a gradient at Pt1, Pt2 and Pt3 with measurement, so the known error doesn't cover it."]}, "run_times": {"this_property": ["r²SCAN single point with electric field gradients (20 atoms, 486 k-points, spin-polarised): 83 s on 16 vCPUs (Intel Xeon).", "r²SCAN single point with electric field gradients on a coarser k-mesh as a check (20 atoms, 216 k-points, spin-polarised): 6.0 min on 4 vCPUs (Intel Xeon).", "r²SCAN single point (20 atoms, 216 k-points, spin-polarised): 87 s on 16 vCPUs (AMD EPYC).", "Together these used 69 vCPU-minutes."]}}